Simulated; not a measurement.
{"formula": "SrPt2Ge2", "space_group": "P4/nmm", "property": "Raman spectrum", "method": {"name": "harmonic modes at Γ, from force constants by perturbation theory in r²SCAN", "program": "The DFT code, with our own scripts for the modes and their symmetries", "known_error": "In our tests on 8 metals, half of 23 measured Raman lines were met within 2.1%, but three were 13 to 15% off."}, "notes": ["Only a few kinds of bond are examined in naming a mode's motion, so it may also stretch others.", "The lines' areas aren't calculated.", "A negative frequency is an imaginary one.", "The k-points can move a metal's low modes far: in our tests a denser mesh raised one by half in one metal, and made a large imaginary one real in another.", "Wavevectors q are in the reciprocal axes of the conventional cell.", "The values leave out spin–orbit coupling."], "caution": "Some of these results are doubtful; see the notes after them.", "structure": {"origin_choice": 2, "cell": {"a": 4.426, "c": 10.052}, "sites": [["Sr", "2c", 0.25, 0.25, 0.2533], ["Pt", "2a", 0.75, 0.25, 0], ["Pt", "2c", 0.25, 0.25, 0.6226], ["Ge", "2b", 0.75, 0.25, 0.5], ["Ge", "2c", 0.25, 0.25, 0.8751]], "relaxed_in": "r²SCAN", "starting_structure": "a calculated one from the Materials Cloud three-dimensional crystals database, as copied in the data set Massive Atomic Diversity"}, "values": {"lines_allowed_by_symmetry": 10, "strongest_line_cm-1": null, "strongest_line_percent_of_area": null, "strongest_line_efficiency_1e-9_per_cm_per_sr": null, "total_efficiency_1e-9_per_cm_per_sr": null, "lines": [{"frequency_cm-1": -3, "symmetry": "Eg", "kinetic_energy_and_motion": "Pt 81%, Ge 19%"}, {"frequency_cm-1": 70, "symmetry": "B1g", "kinetic_energy_and_motion": "Pt 100%"}, {"frequency_cm-1": 86, "symmetry": "Eg", "kinetic_energy_and_motion": "Pt 85%"}, {"frequency_cm-1": 105, "symmetry": "A1g", "kinetic_energy_and_motion": "Pt 96%"}, {"frequency_cm-1": 106, "symmetry": "Eg", "kinetic_energy_and_motion": "Sr 91%"}, {"frequency_cm-1": 128, "symmetry": "A1g", "kinetic_energy_and_motion": "Sr 99%"}, {"frequency_cm-1": 145, "symmetry": "B1g", "kinetic_energy_and_motion": "Ge 100%"}, {"frequency_cm-1": 190, "symmetry": "Eg", "kinetic_energy_and_motion": "Ge 80%, Pt 18%; stretches Pt–Ge"}, {"frequency_cm-1": 205, "symmetry": "A1g", "kinetic_energy_and_motion": "Ge 95%; stretches Pt–Ge"}, {"frequency_cm-1": 208, "symmetry": "Eg", "kinetic_energy_and_motion": "Ge 82%; stretches Pt–Ge"}], "optical_modes_by_where_symmetry_allows_them": {"Raman": "3A1g + 2B1g + 5Eg", "infrared": "4A2u + 4Eu"}}, "ground_state": {"method": "r²SCAN", "program": "dft", "energy_above_hull_meV_per_atom": 9, "magnetic_order": "none"}, "notes_on_the_results": {"notes": ["In r²SCAN the crystal has no gap, so any laser would be in resonance.", "The lowest frequency is too near zero to tell whether the crystal would distort, since for such a vibration a real one under 20 cm⁻¹ can't be told from an imaginary one.", "Its harmonic spectrum, by frozen waves, has a mode of 37i cm⁻¹ at q = (1/4, 1/4, 1/4), so the crystal may distort at 0 K, and all of this is for the undistorted structure.", "The remaining notes are on the crystal's structure and ground state.", "The crystal lies 9 meV per atom above another structure of this formula, one built by analogy with a form of CaPt₂Ge₂, in space group P2_1/c."]}, "run_times": {"this_property": ["r²SCAN DFPT Γ-point phonons with their ground state (10 atoms, 432 k-points): 8.2 min on 16 vCPUs (AMD EPYC)."]}}